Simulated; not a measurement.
{"formula": "SrCu4As2", "space_group": "R-3m", "property": "surface energy and work function", "of": {"face": "(1 0 -1 1)", "termination": "Cu, with As at 0.69 Å beneath it as cut"}, "method": {"name": "r²SCAN on a slab", "program": "dft", "known_error": "In our r²SCAN tests, work functions were 0.2 eV too low on average and up to 0.7 (37 faces of 16 crystals), and five elements' mean surface energies within 21% of measurement; compounds' are untested."}, "notes": ["Those differ slightly, which adds to the error of any difference between the runs, and can by itself fail a check.", "The surface stress is rough: in our test on one face of a metal, it went from 0.8 to 1.9 N/m with the mesh and the thickness.", "The cut breaks 18.1 Cu–As (2.46 to 2.77 Å), 12.1 Cu–Cu (2.55 to 2.78 Å) and 6.0 Sr–As (3.14 Å) bonds per nm², for the two new faces together.", "The slab is bare and stoichiometric. A learned potential (PET-OMat) chose its cut and starting positions, from which r²SCAN relaxed it, with its middle held. A reconstruction may have been missed, and no other thickness was tried."], "caution": "Some of these results are doubtful; see the notes after them.", "structure": {"cell": {"a": 4.159, "c": 23.598}, "sites": [["Sr", "3a", 0, 0, 0], ["Cu", "6c", 0, 0, 0.1447], ["Cu", "6c", 0, 0, 0.4412], ["As", "6c", 0, 0, 0.2476]], "relaxed_in": "r²SCAN", "starting_structure": "a measured one from the Crystallography Open Database", "slab": {"atoms": 28, "thickness_A": 14.2, "surface_cell": {"a": 4.16, "b": 8.22, "gamma": 104.6}}}, "values": {"surface_energy_J_per_m2": 0.8, "work_function_eV": 3.78, "tensile_surface_stress_averaged_over_directions_N_per_m": 0.4, "outer_atoms_move_out_from_slab_middle_A": {"Cu": -0.04}}, "ground_state": {"method": "r²SCAN", "program": "dft", "energy_above_hull_meV_per_atom": 28, "magnetic_order": "none"}, "notes_on_the_results": {"notes": ["Relaxing forms new Cu–As bonds of 2.30 Å in place of severed ones.", "It moves Cu atoms by up to 2.6 Å, so the values are of a face that has rearranged, and may no longer end as it was cut."]}, "run_times": {"this_property": ["The learned potential PET-OMat, first guess at the structure, which DFT may not use (7 atoms): 15 s on 4 vCPUs (AMD EPYC).", "The learned potential PET-OMat, screening and relaxations of candidate slabs, 3 runs (at most 112 atoms): from 33 s (1 face) to 5.6 min (13 faces) on 16 vCPUs (AMD EPYC), summing to 7.4 min.", "r²SCAN relaxation in a fixed cell, 4 runs (cell with vacuum): from 12 s (14 atoms, 81 k-points, 4 steps) to 55 s (28 atoms, 36 k-points, 5 steps) on 16 vCPUs (AMD EPYC), summing to 2.6 min.", "r²SCAN single point, 3 runs: from 43 s (28 atoms, 78 k-points, cell with vacuum) to 1.8 min (14 atoms, 936 k-points) on 16 vCPUs (AMD EPYC), summing to 3.6 min.", "r²SCAN single point, 4 runs: from 28 s (14 atoms, 169 k-points, cell with vacuum) to 2.1 min (7 atoms, 1,729 k-points) on 4 vCPUs (AMD EPYC), summing to 5.8 min.", "r²SCAN single point (28 atoms, 104 k-points, cell with vacuum): 1.9 min on 16 vCPUs (AMD EPYC).", "Together these used 4.5 vCPU-hours.", "These runs were for 4 cuts of its faces together."]}}